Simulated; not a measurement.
{"fragment": "CH2", "formula": "CH2", "covered_by": "acac*, 4 in the cell, or 2.3 a nm²", "abbreviations": {"acac": "acetylacetonate, C5H7O2"}, "face": "Mo(110)", "about": "Part of a network of reactions for the thermal atomic layer deposition of Mo on itself. The slab was cut from the crystal at rev-vdW-DF2's lattice (a = 3.149 Å), and is 6.7 Å thick, with its lowest 50% of atoms held. In rev-vdW-DF2's tests of this slab with Cl, CO and an adatom, a finer k-mesh than the energies' moved an energy of adsorption by up to 0.03 eV (1.5%), a wider cell (where the site was the same) by 0.02 eV (0.8%), and more held layers by 0.02 eV (0.9%), where the percentages are of those energies' mean size. ", "method": "Plane-wave PAW DFT in our DFT code. rev-vdW-DF2 made the structures and vibrations, from starts that learned potentials proposed, and r²SCAN+rVV10, optB88-vdW and RPBE are single points on those structures. optB88-vdW is close kin to rev-vdW-DF2, so their agreement shows little. RPBE has no dispersion, so it binds large fragments too weakly, to the slab and to each other. A star marks what is adsorbed. Energies are electronic, with no zero-point energy unless they say so. PET-MAD ran with D3 dispersion. The slab is Mo100, with its lowest 50 atoms held, in a cell of 1.75 nm² by 25 Å, with a dipole correction. Its k-mesh is 2×2 shifted for structures and 3×3 for energies, which are extrapolated from a Gaussian smearing of 0.2 eV. Each energy had a search for lower electronic states. rev-vdW-DF2's also tested for a magnet, and the other methods have spin only where it found one. In a bond or a structure the slab's atoms are marked (s) and the layer's (l), and z is from the slab's highest atom under the layer alone. Atoms count as bonded within 1.22 times the sum of their covalent radii plus 0.1 Å, and hollows of different stacking aren't told apart. Wavenumbers are with the slab held still, so by the reduced mass the stretch of a bond to one of its atoms is too low, by up to about half where that atom is much the lighter. The layer is held still too, so the stretch of a heavy atom's bond to one of its light atoms can be several times too low. The layer's copies are spectators, and whatever the equation names is added to them. Every structure has that same count, which stay whole on the slab but are arranged anew, and its energy is taken against the layer alone, as its own search arranged it, which needn't be the lowest way. What is added can squeeze the spectators into the rest of a small cell, which can cost more than on a wide face at this coverage. Only a metal atom that is added, bare or in a complex, may bond to spectators, and not if one of its ligands is their like. Any other bond to one counts as another species, and so as another step. Whether such a layer would form, or last at a process's temperature, isn't tested here.", "the_layer_alone_in_rev-vdW-DF2": {"copies_by_their_bonds": {"C to 1 Mo (×2); C to 2 Mo; O to 2 Mo (×2)": 3, "C to 2 Mo (×3); O to 2 Mo; O to 3 Mo": 1}}, "known_errors": ["Against 9 binding energies of H, O and small molecules on Ru, Rh and Ir, derived from measurements, the mean absolute error was 0.33 eV (29% of the mean size) in rev-vdW-DF2, 0.49 (43%) in r²SCAN+rVV10, 0.33 (29%) in optB88-vdW and 0.29 (25%) in RPBE. In rev-vdW-DF2, all of them were too strong. RPBE's error is mostly that of NH₃ and two alkanes, which it binds too weakly or not at all. In rev-vdW-DF2, 7 differences between them of over 0.2 eV (0.61 on average) were 25% off, and 100% had the right sign. So rev-vdW-DF2 missed our pass mark (0.2 eV and 25%, with differences under 50% off and 85% right in sign). Trends between faces are barely tested. No measured case had a halogen, a precursor or a large ligand, or was on Mo or a compound.", "That check is of clean faces. Among spectators only two values were checked, water's binding among O on Ru and CO's barrier to burning among O on Rh (with 0.44 of a layer, against the measured 0.5), and the mean absolute error was 0.18 eV (20% of the mean size) in rev-vdW-DF2, 0.33 (37%) in r²SCAN+rVV10, 0.18 (21%) in optB88-vdW and 0.27 (30%) in RPBE. These are too few for a pass.", "A lower arrangement may exist. A fragment that is no step's reactant has seldom had such a start.", "Of 161 random states and tops on covered faces, a search twice as long from another seed found one lower by over 0.1 eV for 29 (18%), by 1.12 eV at most, and only a higher one for 25. It found one for 1 of the 2 that had none.", "In 14 random cases with no spin in the narrower cells, VASP's r²SCAN+rVV10 gave the saddles' heights over their two ends within 0.008 eV of this program's on average (1.0% of their mean size), and 0.04 eV at worst."], "search": "The learned potential PET-MAD relaxed 73 starts, and then 32 changes to the lowest. Some were set aside, as a spectator broke up (19 starts); it bonded to a spectator (1 start). Another learned potential relaxed the lowest again. DFT relaxed 4 of the proposed structures.", "reaction": "CH4(g) → CH2* + H2(g)", "its_energy_eV": {"covered": {"rev-vdW-DF2": 0.45, "r²SCAN+rVV10": 0.38, "optB88-vdW": 0.55, "RPBE": 1.03, "range": "0.65 eV, 108% of their mean size (0.17 eV without RPBE)", "signs": "agree"}, "clean": {"rev-vdW-DF2": 0.24, "r²SCAN+rVV10": 0.19, "optB88-vdW": 0.3, "RPBE": 0.71}}, "rise_from_the_clean_face_eV": {"rev-vdW-DF2": 0.21, "r²SCAN+rVV10": 0.19, "optB88-vdW": 0.25, "RPBE": 0.32, "range": "0.13 eV, 54% of their mean size (0.06 eV without RPBE)", "signs": "agree"}, "in_rev-vdW-DF2": {"bonded": "C to 4 Mo; H to 1 Mo", "bonded_on_the_clean_face": "C to 3 Mo; H to 1 Mo", "bonds_to_the_slab_Å": {"C1–Mo(s)": [2.14, 2.19, 2.45, 2.6], "H2–Mo(s)": [1.97]}, "own_bonds_Å": {"C1–H2": 1.2, "C1–H3": 1.1}, "bader_charge_e": -0.85, "bader_charges_e": {"C1": -0.84, "H2": -0.06, "H3": 0.05}, "work_function_eV": {"the_layer_alone": 3.71, "with_it": 3.59}, "wavenumbers_cm-1": "189 291 384 494 687 735 1436 1974 3012", "to_the_nearest_spectators_Å": ["H3–C(l) 2.41", "H2–H(l) 3.07", "H3–H(l) 3.19"], "structure_Å": "C1 0.00 0.00 1.32; H2 1.12 0.38 1.54; H3 -0.25 -0.29 2.35; Mo(s) -0.90 -1.27 -0.14; Mo(s) -1.72 1.35 0.21; Mo(s) 1.79 -1.25 -0.09; Mo(s) 0.87 1.41 -0.12; C(l) -2.21 0.54 3.48; H(l) 4.13 0.68 2.05; H(l) -1.79 -3.06 2.66"}, "notes": ["Some of the clean face's values are from a cell of another width."], "run_times": ["a search for a fragment's layers with the learned potential PET-MAD (212 atoms): 4,289 s on 16 vCPUs (AMD EPYC).", "anneals by molecular dynamics, and relaxations with a learned potential, and not DFT (156 atoms): 136 s on one shared H100.", "relaxations with a learned potential, and not DFT, 2 runs (156 to 159 atoms): 3 s each on one shared H100.", "rev-vdW-DF2 relaxation of a slab in our DFT code, 9 runs (156 to 159 atoms): 323 to 811 s each on 16 vCPUs (AMD EPYC, Intel Xeon).", "a run of our DFT code that needed more memory, 5 runs (156 to 159 atoms): 291 to 1,161 s each on 16 vCPUs (AMD EPYC, Intel Xeon).", "rev-vdW-DF2 single point on a slab in our DFT code, with a search for lower electronic states, 5 runs (156 to 159 atoms): 278 to 485 s each on 32 vCPUs (AMD EPYC).", "a search for a fragment's poses with the learned potential PET-MAD (103 atoms): 98 s on 16 vCPUs (Intel Xeon).", "a search for a fragment's poses among spectators with the learned potential PET-MAD (159 atoms): 730 s on 16 vCPUs (AMD EPYC).", "r²SCAN+rVV10 single point on a slab in our DFT code, with a search for lower electronic states, 3 runs (156 to 159 atoms): 365 to 632 s each on 16 vCPUs (AMD EPYC, Intel Xeon).", "optB88-vdW single point on a slab in our DFT code, with a search for lower electronic states, 3 runs (156 to 159 atoms): 120 to 179 s each on 16 vCPUs (AMD EPYC, Intel Xeon).", "RPBE single point on a slab in our DFT code, with a search for lower electronic states, 3 runs (156 to 159 atoms): 101 to 155 s each on 16 vCPUs (AMD EPYC, Intel Xeon).", "rev-vdW-DF2 single point on a slab in our DFT code, with a search for lower electronic states, 2 runs (156 atoms): 78 to 122 s each on 16 vCPUs (AMD EPYC, Intel Xeon).", "rev-vdW-DF2 force constants of an adsorbate by finite differences in our DFT code (159 atoms): 807 s on 16 vCPUs (Intel Xeon)."]}